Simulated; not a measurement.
{"formula": "FePt2Zn", "space_group": "I4/mmm", "property": "relaxed structure and formation energy", "method": {"name": "r²SCAN", "program": "our DFT code", "known_error": "On magnetic metals in our tests, it missed measured formation enthalpies by 0.08 eV per atom and volumes by 2% on average. Its competing phases and elements may have used any of our builds. Put on one zero, their energies agreed within 0.13 meV per atom in nine of ten, but about one magnetic run in fifty ended in another state."}, "notes": ["A learned potential took the relaxation's first steps, and DFT finished it. No distortion of lower symmetry was looked for, except any that an order of spins or orbitals brings, so the crystal may be unstable against one.", "The values with spin–orbit coupling rest on a further run, with no atom moved and the spins started along c. All the others leave it out. In our tests on six compounds, our DFT code and VASP differed by 0.01 eV per atom on average in the coupling's effect on the formation energy.", "The hull is built from a list of measured and predicted phases of these elements, in the same method. Most of those were relaxed by a learned potential and then loosely by DFT, which in a few left the potential's cell as it was.", "In our tests the cohesive energies of 22 transition metals missed by 0.4 eV per atom on average, and a compound carries its elements' errors in proportion.", "The states at the Fermi level are averaged over about 0.1 eV.", "The formation energy is relative to ferromagnetic bcc Fe, fcc Pt and hcp Zn.", "r²SCAN puts the magnetic metals Cr, Fe and Co too low in energy beside many of their compounds, so one that has been made can seem unstable, most of all where that element is among its competing phases. In our tests, the formation energies of CoSb, Co₂P, Zr₂Co, HfCo₂, FeGe, FeSi and Cr₃Si lay about 0.1 to 0.2 eV per atom above measured ones, but those of Pt's alloys with Cr or Fe (CrPt₃, FePt, FePt₃ and Fe₃Pt) lay about as far below.", "r²SCAN can give a metal moments that are too large, or that the real one lacks, and can choose the wrong order."], "structure": {"cell": {"a": 3.971, "c": 7.155}, "sites": [["Fe", "2a", 0, 0, 0], ["Pt", "4d", 0, 0.5, 0.25], ["Zn", "2b", 0, 0, 0.5]], "relaxed_in": "r²SCAN", "before_relaxation": {"source": "a calculated one from the Alexandria database", "space_group": "I4/mmm", "cell": {"a": 3.989, "c": 7.252}, "sites": [["Fe", "2a", 0, 0, 0], ["Pt", "4d", 0, 0.5, 0.25], ["Zn", "2b", 0, 0, 0.5]]}}, "values": {"formation_energy_eV_per_atom": -0.486, "energy_above_hull_meV_per_atom": 0, "cohesive_energy_eV_per_atom": 4.86, "band_gap_eV": 0.0, "states_at_fermi_level_per_eV_per_atom": 0.21, "unenhanced_sommerfeld_coefficient_mJ_per_K2_per_mol_of_atoms": 0.49, "density_g_per_cm3": 15.05, "volume_Å3_per_atom": 14.1, "magnetic_order": "ferromagnetic", "kind_of_order_is_decided_in_this_method": true, "net_moment_μB_per_formula_unit": 3.96, "formation_energy_with_spin_orbit_eV_per_atom": -0.463, "band_gap_with_spin_orbit_eV": 0.0, "states_at_fermi_level_with_spin_orbit_per_eV_per_atom": 0.25, "dimensions_of_bonding": 3, "is_polar": false, "nearest_neighbours_Å": {"Fe–Pt": 2.67, "Pt–Zn": 2.67}, "neighbours": {"Fe": "8 Pt at 2.67 Å and 4 Zn at 2.81 Å [cuboctahedron]", "Pt": "4 Fe at 2.67 Å, 4 Zn at 2.67 Å and 4 Pt at 2.81 Å [cuboctahedron]", "Zn": "8 Pt at 2.67 Å and 4 Fe at 2.81 Å [cuboctahedron]"}, "shortest_distances_of_other_pairs_Å": {"Fe–Fe": 3.97, "Zn–Zn": 3.97}, "lowest_mixture_of_other_formulas": [{"formula": "FePt", "space_group": "P4/mmm", "share_of_atoms": 0.5, "formation_energy_eV_per_atom": -0.341, "structure_is_from": "the Materials Project"}, {"formula": "PtZn", "space_group": "P4/mmm", "share_of_atoms": 0.5, "formation_energy_eV_per_atom": -0.632, "structure_is_from": "the Materials Project"}], "energy_above_that_mixture_meV_per_atom": 0}, "notes_on_the_results": {"notes": ["Another structure of this formula, one from Alexandria in space group P4/mmm, lies 2 meV per atom above the crystal, which counts as a tie, and has nearly the same volume."]}, "run_times": {"relaxation_and_ground_state": ["The learned potential PET-OMat, first guess at the structure, which DFT may not use (4 atoms): 9 s on 4 vCPUs (Intel Xeon).", "Our DFT code, r²SCAN single point, 10 runs: from 6 s (4 atoms, 600 k-points, light settings) to 38 s (16 atoms, 147 k-points, spin-polarised, light settings) on 4 vCPUs (Intel Xeon), summing to 2.4 min.", "Our DFT code, r²SCAN single point, 3 runs (spin-polarised): from 11 s to 21 s (both of those: 16 atoms, 216 k-points, light settings) on 16 vCPUs (Intel Xeon), summing to 46 s.", "Our DFT code, r²SCAN relaxation (4 atoms, 800 k-points, spin-polarised, 5 steps): 17 s on 4 vCPUs (Intel Xeon).", "Our DFT code, r²SCAN relaxation, 3 runs (spin-polarised): from 13 s (4 atoms, 3,888 k-points, 3 steps) to 28 s (8 atoms, 384 k-points, 6 steps) on 16 vCPUs (Intel Xeon), summing to 59 s.", "Our DFT code, r²SCAN single point with band energies (4 atoms, 3,888 k-points, bands at 301 k-points, spin-polarised): 12 s on 16 vCPUs (Intel Xeon).", "Our DFT code, r²SCAN single point with density of states (4 atoms, 15×15×15 k-mesh, spin-polarised): 8 s on 16 vCPUs (AMD EPYC).", "Our DFT code, r²SCAN+SOC single point with density of states (4 atoms, 15×15×15 k-mesh): 57 s on 16 vCPUs (Intel Xeon).", "Together these used 60 vCPU-minutes."]}}